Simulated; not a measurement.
{"formula": "WMo2Br12", "space_group": "P-31m", "property": "magnetic ordering temperature, exchange couplings and magnons", "method": {"name": "r²SCAN+U+rVV10 (U = 3 eV on W and 2.7 eV on Mo) fit to collinear orders' energies, with a classical Monte Carlo", "program": "The DFT code and UppASD 6.0.2", "known_error": "On oxides and fluorides with a U it was mostly too low, and came within a quarter of the measured ordering temperature for 7 of 9 in our first test but only 1 of 11 in a second, where it gave 0.1 to 2 times the measured one, and it was far too high for a ferromagnetic iodide."}, "notes": ["The couplings are from the energies of collinear orders, with the relaxed crystal held. 11 runs were made, in cells of up to 30 atoms. The k-meshes have 12 to 32 points.", "The Curie–Weiss temperature is much rougher than an ordering temperature, and can have the wrong sign where couplings compete.", "A coupling's neighbours are the number of such pairs that an atom of its first site has, on average.", "With the same couplings, quantum spins S would have mean-field and Curie–Weiss temperatures (S + 1)/S times as large as these classical ones.", "With a U the couplings and magnons may still be too strong. Classical spins order too low, which can hide that in the temperature.", "The values leave out spin–orbit coupling.", "The remaining notes are on the crystal's structure and ground state.", "r²SCAN+U+rVV10 can choose the wrong magnetic order, or give one to a crystal that really has none."], "caution": "Some of these results are doubtful; see the notes after them.", "structure": {"cell": {"a": 6.486, "c": 12.058}, "sites": [["W", "1a", 0, 0, 0], ["Mo", "2d", "1/3", "2/3", 0.5], ["Br", "6k", 0.3104, 0, 0.1174], ["Br", "6k", 0.342, 0, 0.6262]], "relaxed_in": "r²SCAN+U+rVV10 (U = 3 eV on W and 2.7 eV on Mo)", "starting_structure": "a calculated one, made by putting other elements into a structure from the Materials Project or the Crystallography Open Database and relaxing it with the learned potential PET-OMat"}, "values": {"neel_temperature_K": 24, "mean_field_temperature_K": 55, "curie_weiss_temperature_K": -47, "model_keeps_the_order": true, "magnon_bandwidth_meV": 9.7, "fastest_magnon_speed_km_per_s": 4.2, "mean_spins_with_what_they_induce_μB": {"Mo": 3.0}, "chief_couplings": [{"pair": "Mo–Mo", "distance_Å": 3.74, "neighbours": 3, "spins": "opposed", "J_meV": -4.08}, {"pair": "Mo–Mo", "distance_Å": 6.49, "neighbours": 6, "spins": "parallel", "J_meV": 0.15}, {"pair": "Mo–Mo", "distance_Å": 7.49, "neighbours": 3, "spins": "opposed", "J_meV": -0.32}]}, "ground_state": {"method": "r²SCAN+U+rVV10", "program": "dft", "energy_above_hull_meV_per_atom": 2, "magnetic_order": "antiferromagnetic"}, "notes_on_the_results": {"notes": ["They are fitted to E = −Σ J e·e over pairs of unit vectors, so a positive J favours parallel spins. There are 4 couplings, out to 12.1 Å, which take in those of longer bonds. Of the couplings, 1 is too small to tell from none, and taken as none. The fit misses the energies by 0.03 meV per spin, where those energies span 13 meV per spin.", "All of one atom's couplings add up to: Mo +14.1 meV. In such a sum each counts as positive where it favours this order. In the model, parallel spins lie 13 meV per spin above this order, with the structure held.", "In the model this order is stable against every small turn, so no spiral, canting or other order lies lower.", "In one direction its order has next to no stiffness, since its layers or chains are hardly coupled or since couplings cancel, and a lone layer or chain of such spins never quite orders. So the Monte Carlo's figure is only an estimate: the temperature at which the order spreads across the finite sample that was simulated, or across one of its layers. Whether and where the real crystal orders would depend on its anisotropy and on quantum fluctuations, which are left out.", "The magnons are from linear spin-wave theory without anisotropy. The long waves' speed in the slowest direction couldn't be settled.", "The remaining notes are on the crystal's structure and ground state.", "A U works against bonds between atoms of Mo or W, and favours moments in their place. In this crystal, atoms of Mo or W have moments, and their polyhedra share edges or faces. Not all such neighbours really bond. But if these do, their moments, their couplings and the gap may be false, and a form with shorter bonds may be more stable.", "The gap in r²SCAN+U+rVV10 may be too narrow, but a U on Mo or W can also open a gap in a crystal that is really a metal."]}, "run_times": {"this_property": ["r²SCAN+U+rVV10 single point, 2 runs (15 atoms, 32 k-points, spin-polarised): 26 to 34 s each on 4 vCPUs (Intel Xeon).", "r²SCAN+U+rVV10 single point, 9 runs (30 atoms, spin-polarised): from 12 s (16 k-points) to 21 s (12 k-points) on 16 vCPUs (Intel Xeon), summing to 2.5 min.", "UppASD, classical Heisenberg Monte Carlo temperature scan with the model's ground state and spin waves (2 spins and 12 couplings per cell, supercells of some thousands of spins): 34 s on 16 vCPUs (AMD EPYC).", "Together these used 53 vCPU-minutes."]}}